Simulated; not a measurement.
{"series": "Crystals of In with 3 ligands bound by 1 O and 1 S", "what_changes": "the ligands, or the crystal's form", "about": "These values are gathered from the members' own records, and the series may have further members that aren't given here. A pair of members is compared in the methods that have both. The methods disagree on it if two put it in opposite orders, each by more than any stated margin, and it's otherwise too close to tell if one is within that margin. Signs are counted likewise. A percentage is null where the mean size is within the margin. Agreement between methods doesn't show that they're right.", "quantities": [{"quantity": "the static energy of sublimation, in kJ/mol", "methods_and_checks": ["Plane-wave PAW DFT in VASP 6.6.1, at 520 eV, without spin–orbit coupling. rev-vdW-DF2 relaxed the crystal, with its cell and in its starting symmetry unless a mode at Γ proved clearly unstable, and the free molecule. r²SCAN-D4, r²SCAN+rVV10 and, in all but the dearest crystals, PBE0-D4 are single points on those structures. The compound is taken to stay this crystal and to evaporate whole: melting, other crystal forms, the loss of a ligand and decomposition weren't calculated, so a value doesn't show that it can be sublimed. In a check against measurements, rev-vdW-DF2 met our marks for enthalpies and temperatures, but missed our mark for changes between like compounds. They're mostly halides, carbonyls, cyclopentadienyls and β-diketonates, with no amide or alkoxide. Some vibrations, single points and gases' shapes were redone after its first scores. On 69 measured crystals the enthalpy's mean error was 13% in rev-vdW-DF2, 13% in r²SCAN-D4, 19% in r²SCAN+rVV10 and 11% in PBE0-D4, with biases of +8%, +3%, +17% and +3%. Part of that is the measurements', as two of one compound differ by 13% on average, in the 39 that have several. In rev-vdW-DF2 the change between 92 like pairs was off by 14 kJ/mol (81% of its mean size), with the right sign in 40 of the 53 changes of 10 kJ/mol or more. On 29, the kelvins at which a measured pressure is reached were off by 8%, 12%, 8% and 12%, in that order of methods, and the pressures by a mean 1.0, 1.6, 1.0 and 1.7 powers of ten. For the 16 metal-organics, hypothetical packings included, log10 of the calculated pressure over the measured one averaged +1.2, +1.9, +0.1 and +2.4, and 9 M(acac)3's entropies of sublimation were 12 to 20% too high, which r²SCAN+rVV10's high enthalpies offset. Hypothetical packings were off by 24% in 25 enthalpies and 15% in 6 temperatures, in rev-vdW-DF2. The worst temperature, ZrBr4's, was off by -44%."], "members": [{"member": "In(C5H10NOS)3 (C5H10NOS is CCN(CC)C(=O)[S-]) in P-1, COD 7027084", "note": "Free In(C5H10NOS)3 has 2 modes under 15 cm⁻¹ in size. Unless it's only a group's turning, such a mode swings too far in the harmonic model, and each may overstate the pressure two to four times.", "rev-vdW-DF2": 191.3, "r²SCAN-D4": 169.6, "r²SCAN+rVV10": 191.2, "PBE0-D4": 169.4}, {"member": "In(C7H14NOS)3 (C7H14NOS is CC(C)N(C(=O)[S-])C(C)C) in P-1, COD 7213025", "note": "Free In(C7H14NOS)3 has 2 modes under 15 cm⁻¹ in size. Unless it's only a group's turning, such a mode swings too far in the harmonic model, and each may overstate the pressure two to four times.", "rev-vdW-DF2": 194.1, "r²SCAN-D4": 167.3, "r²SCAN+rVV10": 193.2, "PBE0-D4": 165.2}], "agreement": {"margin": 2.0, "all methods": {"on_each_member's_sign": {"agree": 2, "disagree": 0}, "on_each_pair's_order": {"agree": 0, "disagree": 1}}, "r²SCAN-D4 against rev-vdW-DF2": {"on_each_member's_sign": {"agree": 2, "disagree": 0}, "on_each_pair's_order": {"agree": 0, "disagree": 1}, "mean_difference": -24.2, "mean_absolute_difference_as_percent_of_the_mean_size": 12.6, "mean_absolute_difference_in_changes_between_members_as_percent_of_their_mean_size": 182.1}, "r²SCAN+rVV10 against rev-vdW-DF2": {"on_each_member's_sign": {"agree": 2, "disagree": 0}, "on_each_pair's_order": {"agree": 0, "disagree": 0, "too_close_to_tell": 1}, "mean_difference": -0.5, "mean_absolute_difference_as_percent_of_the_mean_size": 0.3, "mean_absolute_difference_in_changes_between_members_as_percent_of_their_mean_size": 28.6}, "PBE0-D4 against rev-vdW-DF2": {"on_each_member's_sign": {"agree": 2, "disagree": 0}, "on_each_pair's_order": {"agree": 0, "disagree": 1}, "mean_difference": -25.4, "mean_absolute_difference_as_percent_of_the_mean_size": 13.2, "mean_absolute_difference_in_changes_between_members_as_percent_of_their_mean_size": 250.0}}}, {"quantity": "the temperature at which the crystal's vapour pressure is 133 Pa, in K", "methods_and_checks": ["Plane-wave PAW DFT in VASP 6.6.1, at 520 eV, without spin–orbit coupling. rev-vdW-DF2 relaxed the crystal, with its cell and in its starting symmetry unless a mode at Γ proved clearly unstable, and the free molecule. r²SCAN-D4, r²SCAN+rVV10 and, in all but the dearest crystals, PBE0-D4 are single points on those structures. The compound is taken to stay this crystal and to evaporate whole: melting, other crystal forms, the loss of a ligand and decomposition weren't calculated, so a value doesn't show that it can be sublimed. Every method shares rev-vdW-DF2's harmonic vibrations. The crystal has no thermal expansion or disorder, which overstates the entropy of sublimation and the pressure. The gas is ideal, with one conformer and any mirror image. Above its melting point the real pressure is the liquid's, which is lower. In a check against measurements, rev-vdW-DF2 met our marks for enthalpies and temperatures, but missed our mark for changes between like compounds. They're mostly halides, carbonyls, cyclopentadienyls and β-diketonates, with no amide or alkoxide. Some vibrations, single points and gases' shapes were redone after its first scores. On 69 measured crystals the enthalpy's mean error was 13% in rev-vdW-DF2, 13% in r²SCAN-D4, 19% in r²SCAN+rVV10 and 11% in PBE0-D4, with biases of +8%, +3%, +17% and +3%. Part of that is the measurements', as two of one compound differ by 13% on average, in the 39 that have several. In rev-vdW-DF2 the change between 92 like pairs was off by 14 kJ/mol (81% of its mean size), with the right sign in 40 of the 53 changes of 10 kJ/mol or more. On 29, the kelvins at which a measured pressure is reached were off by 8%, 12%, 8% and 12%, in that order of methods, and the pressures by a mean 1.0, 1.6, 1.0 and 1.7 powers of ten. For the 16 metal-organics, hypothetical packings included, log10 of the calculated pressure over the measured one averaged +1.2, +1.9, +0.1 and +2.4, and 9 M(acac)3's entropies of sublimation were 12 to 20% too high, which r²SCAN+rVV10's high enthalpies offset. Hypothetical packings were off by 24% in 25 enthalpies and 15% in 6 temperatures, in rev-vdW-DF2. The worst temperature, ZrBr4's, was off by -44%."], "members": [{"member": "In(C5H10NOS)3 (C5H10NOS is CCN(CC)C(=O)[S-]) in P-1, COD 7027084", "note": "Free In(C5H10NOS)3 has 2 modes under 15 cm⁻¹ in size. Unless it's only a group's turning, such a mode swings too far in the harmonic model, and each may overstate the pressure two to four times.", "rev-vdW-DF2": 508.0, "r²SCAN-D4": 448.0, "r²SCAN+rVV10": 508.0, "PBE0-D4": 447.0}, {"member": "In(C7H14NOS)3 (C7H14NOS is CC(C)N(C(=O)[S-])C(C)C) in P-1, COD 7213025", "note": "Free In(C7H14NOS)3 has 2 modes under 15 cm⁻¹ in size. Unless it's only a group's turning, such a mode swings too far in the harmonic model, and each may overstate the pressure two to four times.", "rev-vdW-DF2": 520.0, "r²SCAN-D4": 446.0, "r²SCAN+rVV10": 518.0, "PBE0-D4": 440.0}], "agreement": {"margin": 5.0, "all methods": {"on_each_member's_sign": {"agree": 2, "disagree": 0}, "on_each_pair's_order": {"agree": 0, "disagree": 1}}, "r²SCAN-D4 against rev-vdW-DF2": {"on_each_member's_sign": {"agree": 2, "disagree": 0}, "on_each_pair's_order": {"agree": 0, "disagree": 0, "too_close_to_tell": 1}, "mean_difference": -67.0, "mean_absolute_difference_as_percent_of_the_mean_size": 13.0, "mean_absolute_difference_in_changes_between_members_as_percent_of_their_mean_size": 116.7}, "r²SCAN+rVV10 against rev-vdW-DF2": {"on_each_member's_sign": {"agree": 2, "disagree": 0}, "on_each_pair's_order": {"agree": 1, "disagree": 0}, "mean_difference": -1.0, "mean_absolute_difference_as_percent_of_the_mean_size": 0.2, "mean_absolute_difference_in_changes_between_members_as_percent_of_their_mean_size": 16.7}, "PBE0-D4 against rev-vdW-DF2": {"on_each_member's_sign": {"agree": 2, "disagree": 0}, "on_each_pair's_order": {"agree": 0, "disagree": 1}, "mean_difference": -70.5, "mean_absolute_difference_as_percent_of_the_mean_size": 13.7, "mean_absolute_difference_in_changes_between_members_as_percent_of_their_mean_size": 158.3}}}]}